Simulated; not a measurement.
{"material": "amorphous Ge₃₇Sb₂₅S₃₈", "family": "selector and phase-change alloys", "design": {"base": "Ge", "second": "Sb", "second_percent": 25, "third": "S", "third_percent": 38, "fourth": null, "fourth_percent": 0}, "nominal_atomic_percent": {"Ge": 37.0, "S": 38.0, "Sb": 25.0}, "method": "One cell of this glass, which learned potentials quenched from the melt and DFT then relaxed. One cell's values scatter about the glass's. The melts were cooled under a load, which was chosen to bring six trial glasses near their measured densities. So fast a quench leaves more disorder than a real glass has, and the composition may really crystallise or unmix. VASP then calculated the cells in r²SCAN+rVV10 at one k-point, without spin. A cell counts as relaxed if no force is over 0.15 eV/Å. A learned potential proposes how the ions follow a strain or a field, and directions in which it slides are pinned. That can leave one cell's modulus a fifth too high. The moduli are Voigt's averages, an upper bound. Neighbours are counted within 0.4 Å of the sum of their covalent radii but not across four-membered rings, and their means are over the atoms. The mean bond length averages each kind of bond's median. The formation energy is from the elements' crystals and molecules, whose runs had their own cutoff and k-meshes, with no correction. The electrons' responses are plain r²SCAN's. The spectrum is of independent electrons on a finer mesh, with the empty bands raised by HSE06's shift. Tauc's line is fitted where α is 100,000 to 400,000 per cm. The index is at 1550 nm, from that spectrum alone. The index leaves out the defects' absorption, below the Tauc gap or under 0.25 eV in r²SCAN. A nearly gapless cell's index can be a fifth from the others'.", "check_against_measurements": {"summary": "Against measurements on chalcogenide films and glasses, this method's mean error, and its root-mean-square error in a change, were: density 3% low and 4% (32 cases, and 1 with no value); Young's modulus 14% low and 20% (32 cases); index 7% high and 11% (18 cases); dielectric constant κ 4% high and 24% (8 cases, and 2 with no value); Tauc gap 22% low and 29% (27 cases). Over amorphous materials of all sorts, they were 1% high and 2% for 50 bond lengths, and 1% high and 13% for 53 coordination numbers. Between like materials the Tauc gap did no better than predicting no change. There were too few cases to judge dielectric constant κ. No formation energy or thermal conductivity was compared.", "properties": {"density": {"bar": "met", "least_change_taken_as_resolved": "10%"}, "Young's modulus": {"bar": "missed, with an error in a change of 20%, against a bar of 13% and 44% for predicting no change", "least_change_taken_as_resolved": "22%"}, "refractive index": {"bar": "missed, with an error in a change of 11%, against a bar of 3.5% and 22% for predicting no change", "least_change_taken_as_resolved": "13%"}, "mean bond length": {"bar": "missed, with an error in a change of 2.7% among films, against a bar of 2% and 22% for predicting no change", "least_change_taken_as_resolved": "4%"}, "mean coordination number": {"bar": "missed, with an error in a change of 13% (15% among films), against a bar of 10% and 69% for predicting no change", "least_change_taken_as_resolved": "17%"}}, "failed": {"Tauc gap, between like materials": "an error in a change of 29%, against a bar of 9% and 24% for predicting no change"}}, "atoms_in_the_cell": {"Ge": 38, "S": 39, "Sb": 26}, "density_g_per_cm3": 4.406, "youngs_modulus_gpa": 34.62, "mean_coordination": 2.99, "mean_bond_length_angstrom": 2.489, "formation_energy_ev_per_atom": -0.076, "refractive_index": 3.745, "tauc_gap_ev": 0.769, "bulk_modulus_gpa": 23.886, "shear_modulus_gpa": 13.755, "hse06_gap_between_levels_at_gamma_ev": 0.823, "failures": ["It gave no response to a field. Its ε∞ was very uneven or far too large, as a level in the gap can make it, and is left out."], "structure_from_the_learned_potential": {"cubic_cell_side_angstrom": 13.897, "positions_angstrom": {"Ge": [[6.423, 4.685, 7.674], [12.466, 5.475, 6.916], [5.885, 0.208, 5.97], [5.239, 3.789, 13.472], [8.261, 9.445, 10.115], [7.681, 13.067, 1.785], [3.528, 7.266, 11.093], [7.44, 11.292, 5.213], [6.44, 9.739, 12.939], [0.986, 10.951, 2.64], [11.784, 6.605, 1.956], [7.561, 8.055, 7.03], [12.725, 2.055, 5.909], [3.231, 4.627, 5.929], [5.119, 6.178, 13.875], [4.893, 3.498, 11.122], [9.974, 6.744, 12.377], [8.782, 10.408, 13.463], [0.694, 9.183, 7.875], [11.521, 8.412, 11.403], [4.002, 4.138, 2.694], [13.33, 7.126, 8.57], [12.647, 2.358, 1.899], [8.354, 5.935, 4.736], [5.896, 7.538, 12.06], [4.185, 12.966, 0.334], [13.263, 1.854, 10.415], [6.025, 1.513, 8.262], [4.846, 10.983, 8.266], [7.766, 0.977, 11.049], [1.655, 13.042, 0.131], [5.777, 0.624, 1.397], [9.579, 0.845, 7.918], [3.415, 12.435, 10.878], [13.745, 9.555, 5.562], [5.039, 10.655, 1.024], [0.986, 10.465, 11.191], [12.379, 4.182, 10.186]], "S": [[0.198, 1.958, 12.512], [0.092, 5.822, 10.263], [9.8, 1.954, 10.267], [7.521, 8.172, 4.822], [3.501, 2.743, 7.047], [2.198, 4.415, 3.982], [11.078, 4.403, 8.364], [1.68, 10.772, 0.526], [6.84, 11.117, 2.556], [6.553, 10.739, 10.871], [0.043, 10.885, 9.178], [5.65, 7.847, 8.161], [12.217, 12.747, 0.376], [2.958, 6.648, 13.358], [2.826, 9.787, 7.268], [7.616, 13.717, 8.904], [0.712, 1.15, 8.786], [0.118, 3.979, 6.458], [5.324, 5.337, 5.529], [8.412, 12.628, 13.603], [11.414, 8.087, 9.163], [7.362, 2.76, 6.76], [8.521, 6.015, 7.15], [2.37, 6.325, 7.1], [0.979, 1.223, 4.988], [13.635, 11.843, 5.656], [6.894, 3.062, 10.18], [3.68, 12.975, 8.784], [11.772, 3.005, 3.866], [2.75, 12.206, 3.517], [1.259, 12.794, 11.673], [3.248, 10.191, 11.017], [3.391, 1.947, 10.618], [5.213, 11.756, 5.906], [11.177, 13.067, 8.503], [4.975, 13.342, 12.138], [8.54, 9.852, 7.87], [4.1, 5.234, 10.009], [8.009, 13.555, 5.374]], "Sb": [[9.237, 6.748, 1.069], [5.54, 2.013, 3.661], [9.623, 0.521, 3.007], [10.895, 0.941, 0.406], [4.125, 7.814, 6.207], [7.956, 6.796, 10.584], [10.898, 4.236, 12.448], [13.827, 8.429, 12.668], [1.302, 8.468, 3.45], [3.105, 2.696, 0.661], [11.324, 0.051, 10.731], [8.108, 3.019, 2.83], [9.691, 9.474, 1.853], [11.215, 9.268, 4.974], [12.693, 12.538, 2.819], [12.525, 9.108, 1.424], [0.827, 0.739, 2.488], [5.508, 6.403, 2.543], [7.361, 2.337, 0.08], [10.261, 10.689, 11.297], [12.983, 4.674, 0.517], [2.049, 3.262, 8.999], [11.184, 6.478, 4.649], [1.48, 4.195, 12.767], [4.196, 8.98, 3.16], [1.957, 12.886, 5.745]]}}, "structure_relaxed_by_dft": {"cubic_cell_side_angstrom": 13.932, "positions_angstrom": {"Ge": [[6.596, 4.69, 7.689], [12.516, 5.491, 6.951], [5.072, 13.8, 5.744], [5.332, 3.761, 13.371], [8.34, 9.496, 10.148], [7.73, 13.097, 1.832], [3.463, 7.212, 11.049], [7.542, 11.514, 5.189], [6.461, 9.807, 12.956], [1.096, 11.05, 2.746], [11.915, 6.661, 2.002], [7.604, 8.121, 7.04], [12.756, 2.061, 5.985], [3.344, 4.613, 5.959], [5.18, 6.186, 13.762], [4.781, 3.392, 11.029], [9.909, 6.764, 12.554], [8.816, 10.426, 13.515], [0.66, 9.17, 7.96], [11.522, 8.353, 11.551], [4.12, 4.248, 2.621], [13.314, 7.12, 8.641], [12.667, 2.365, 2.02], [8.401, 6.11, 4.65], [5.843, 7.658, 11.956], [4.195, 13.104, 0.417], [13.186, 1.899, 10.523], [6.37, 1.255, 7.591], [4.889, 10.87, 8.592], [7.676, 0.609, 10.748], [1.624, 13.16, 0.187], [5.859, 0.701, 1.445], [9.864, 0.866, 7.874], [3.408, 12.534, 10.989], [13.783, 9.582, 5.644], [5.077, 10.74, 1.01], [1.003, 10.503, 11.338], [12.271, 4.189, 10.262]], "S": [[0.093, 1.962, 12.614], [0.033, 5.753, 10.308], [9.682, 1.9, 10.182], [7.547, 8.347, 4.848], [3.523, 2.726, 7.136], [2.329, 4.444, 3.982], [11.091, 4.346, 8.335], [1.741, 10.888, 0.609], [6.86, 11.134, 2.568], [6.678, 10.889, 10.888], [0.053, 10.863, 9.304], [5.68, 7.896, 8.168], [12.334, 12.757, 0.412], [2.985, 6.625, 13.32], [2.805, 9.746, 7.451], [7.803, 13.583, 8.506], [0.539, 1.246, 8.812], [0.14, 4.012, 6.421], [5.411, 5.347, 5.574], [8.424, 12.665, 13.652], [11.384, 8.037, 9.294], [7.68, 2.873, 6.657], [8.579, 6.085, 7.095], [2.4, 6.31, 7.098], [0.996, 1.234, 5.076], [13.642, 11.881, 5.716], [6.467, 2.487, 9.778], [3.863, 13.035, 8.912], [11.775, 3.041, 3.968], [2.836, 12.223, 3.716], [1.241, 12.862, 11.733], [3.278, 10.285, 11.225], [3.003, 2.078, 10.817], [5.41, 11.42, 6.192], [11.343, 13.106, 8.632], [4.956, 13.48, 12.246], [8.648, 9.862, 7.925], [4.186, 5.21, 9.909], [7.303, 13.829, 5.077]], "Sb": [[9.275, 6.833, 1.251], [5.671, 2.254, 3.635], [9.631, 0.547, 3.13], [10.95, 0.857, 0.535], [4.102, 7.882, 6.247], [7.992, 6.851, 10.652], [10.815, 4.242, 12.571], [13.869, 8.333, 12.703], [1.251, 8.517, 3.499], [3.176, 2.77, 0.629], [11.264, 0.08, 10.861], [8.242, 3.085, 2.571], [9.818, 9.597, 1.879], [11.264, 9.293, 5.056], [12.782, 12.534, 2.884], [12.658, 9.203, 1.365], [0.87, 0.824, 2.572], [5.591, 6.511, 2.397], [7.44, 2.24, 13.818], [10.358, 10.692, 11.375], [12.998, 4.655, 0.518], [1.917, 3.36, 8.934], [11.247, 6.528, 4.69], [1.443, 4.145, 12.741], [4.281, 9.012, 3.115], [1.935, 12.948, 5.9]]}}, "run_times": ["melt and quench on a learned NEP in LAMMPS, and an anneal on PET-MAD-S 1.6, 6 runs (97 to 103 atoms): 1,121 to 1,235 s each on 4 vCPUs (AMD EPYC).", "r²SCAN+rVV10 relaxation in VASP, 6 runs (97 to 103 atoms): 588 to 1,384 s each on 16 vCPUs (AMD EPYC, Intel Xeon).", "r²SCAN response to a field in VASP, 4 runs (97 to 103 atoms): 2,243 to 3,527 s each on 16 vCPUs (AMD EPYC).", "r²SCAN+rVV10 force constants in VASP, 4 runs (97 to 103 atoms): 577 to 701 s each on 16 vCPUs (AMD EPYC).", "r²SCAN+rVV10 elastic constants in VASP, 6 runs (97 to 103 atoms): 634 to 1,469 s each on 16 vCPUs (AMD EPYC, Intel Xeon).", "HSE06 levels in VASP, 4 runs (97 to 103 atoms): 143 to 209 s each on 16 vCPUs (AMD EPYC).", "r²SCAN optical spectrum in VASP, 4 runs (97 to 103 atoms): 408 to 623 s each on 16 vCPUs (AMD EPYC)."]}